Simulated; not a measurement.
{"molecule": "ZnHEt", "what": "The cross section and rate for the ionisation of ethylhydridozinc by electrons, with its polarisability, in the gas", "formula": "C2H6Zn", "ligands": {"Et": "ethyl"}, "about": "Each species is calculated as one molecule in vacuum, in its lowest form found. Molecules are chosen to fill series, and some have never been made.", "series": ["The ions of MHEt, in the gas", "The ions of ZnEtX, in the gas", "The ions of ZnHX, in the gas", "The ions of ZnH₂₋ₙEtₙ, in the gas"], "method": {"structure": "The lowest form found of the neutral, a singlet, from starts that the learned potential OrbMol-v2 proposed. It was relaxed in ωB97X-D3(BJ), in PySCF.", "cross_section": "The binary-encounter-Bethe (BEB) model of Kim and Rudd (Phys. Rev. A 50, 3954), a formula with no fitted constant, on the binding and kinetic energies of Hartree–Fock orbitals from PySCF 2.15.1. Those are in def2-TZVP. The level with the largest share (100%) of the orbital that ωB97X-D3(BJ)'s ion lacks is moved to ωB97M-V's vertical ionisation energy, as is any that lies above that, and the others keep Hartree–Fock's energies, which are often too deep. The rates depend strongly on those levels, so they're rougher than the peak. It's the total over all the ions that a collision gives, but leaves out excitation followed by autoionisation. Orbitals of like energies are listed together. Atoms beyond Ne have that basis uncontracted, and SBKJC core potentials, after Huo and Kim (Chem. Phys. Lett. 319, 576). Ionisation from those cores is left out.", "on_G₀W₀'s_levels": "The same sum, on ωB97X-D3(BJ)'s orbitals in that basis, with their binding energies from PySCF's G₀W₀ (density-fitted, by analytic continuation), and with no level moved. Each estimates a band of the photoelectron spectrum, without spin–orbit coupling, though beyond about 20 eV a real band often breaks up into satellites. Levels that DFT puts deeper than 40 eV only keep DFT's energies, and are marked so. A level's make-up is Löwdin's, in the free atoms' orbitals.", "dipole_and_polarisability": "ωB97M-V without its VV10 term, in PySCF, with all electrons in x2c-TZVPPall and diffuse functions. The polarisability is the electronic part alone, from the dipole in small static fields."}, "checks_against_measurements": ["On 13 measured peak cross sections of main-group molecules (etchants, CO2 and halides of Si, Ga, Ge and Sn), BEB on Hartree–Fock's levels is off by a mean of 1.54 Å² (20.6%), and it misses the limits that were set beforehand (20% in values, 50% in their differences, and 85% of those with the right sign). Its mean signed error is -9.8%, and its largest is 3.71 Å². Its differences between related molecules are 38% off, and 10 of the 11 that are clearly not zero have the right sign. On those 13, BEB on G₀W₀'s levels is off by 22.7%, and misses the limits too. On 7 more (alcohols, oxides of nitrogen and C2H2), which are too few to judge, the two are off by 12.5% and 20.6%, or 16.1% and 19.5% with a rough value for SiMe4.", "The rates, and the cross sections away from the peak, aren't checked.", "On 240 measured photoelectron bands up to 20 eV, of 50 small closed-shell molecules with no metal (matched in order), G₀W₀ is off by a mean of 0.24 eV (1.6%) and at most 1.0 eV, which passes the limit of 3% that was set beforehand. On 58 measured first bands of closed shells, many with heavy atoms, G₀W₀ is off by a mean of 0.15 eV (1.3%) and at most 0.5 eV, which passes the limit of 3% that was set beforehand. Radicals' aren't checked.", "On 16 measured polarisabilities (of hydrides, halides, three metallocenes and OsO4), ωB97M-V is off by a mean of 0.31 Å³ (3.6%), which passes the limit of 6% that was set beforehand, as do its trends. It had no case like this one, so this counts as unchecked."], "vertical_ionisation_energy_eV": {"ωB97M-V": 9.42, "PBE0-D3(BJ)": 9.22, "r²SCAN-D4": 9.14, "B2GP-PLYP-D3(BJ)": 9.38, "CCSD(T)": 9.45}, "Hartree–Fock_orbitals_[binding_eV,kinetic_eV,electrons]": [[9.8, 28.3, 2, "moved to the ionisation energy"], [12.0, 25.6, 2], [13.0, 28.9, 2], [13.5, 33.6, 2], [15.3, 28.0, 2], [15.9, 26.5, 2], [20.8, 231.6, 2], [21.4, 300.6, 8], [22.5, 83.2, 2], [27.2, 35.7, 2], [105.9, 151.2, 6], [158.2, 79.3, 2], [304.8, 435.9, 4]], "BEB_cross_section_Å²": {"10 eV": 0.0942, "12 eV": 0.432, "15 eV": 1.41, "20 eV": 3.41, "30 eV": 6.21, "50 eV": 8.5, "70 eV": 8.99, "100 eV": 8.79, "200 eV": 7.19, "500 eV": 4.48, "1000 eV": 2.83}, "its_peak": {"eV": 75, "Å²": 9.0}, "BEB_rate_coefficient_for_Maxwellian_electrons_m³_per_s": {"kT = 2 eV": {"value": 2.5e-16, "with_the_methods'_highest_and_lowest_ionisation_energies": [2.5e-16, 2.9e-16]}, "kT = 3 eV": {"value": 2e-15, "with_the_methods'_highest_and_lowest_ionisation_energies": [1.9e-15, 2.1e-15]}, "kT = 5 eV": {"value": 1.2e-14, "with_the_methods'_highest_and_lowest_ionisation_energies": [1.2e-14, 1.3e-14]}, "kT = 10 eV": {"value": 6.3e-14, "with_the_methods'_highest_and_lowest_ionisation_energies": [6.3e-14, 6.5e-14]}}, "on_G₀W₀'s_levels": {"G₀W₀_levels_[binding_eV,kinetic_eV,electrons,make-up]": [[9.5, 28.9, 2, "57% C 2p, 35% H 1s"], [11.8, 36.4, 2, "46% H 1s, 37% Zn 4s"], [12.4, 31.8, 2, "51% C 2p, 47% H 1s"], [12.7, 38.6, 2, "75% C 2p"], [14.5, 39.1, 2, "62% C 2p, 27% H 1s"], [15.0, 40.9, 2, "60% C 2p, 30% H 1s"], [16.9, 254.9, 2, "85% Zn 3d"], [16.9, 297.1, 8, "98% Zn 3d"], [20.0, 42.4, 2, "38% C 2s, 35% H 1s"], [23.8, 35.8, 2, "61% C 2s, 30% H 1s"], [90.3, 150.6, 6, "100% Zn 3p", "DFT's"], [137.6, 78.8, 2, "99% Zn 3s", "DFT's"], [279.0, 435.5, 4, "99% C 1s", "DFT's"]], "BEB_cross_section_Å²": {"10 eV": 0.0732, "12 eV": 0.413, "15 eV": 1.48, "20 eV": 3.59, "30 eV": 6.62, "50 eV": 9.07, "70 eV": 9.65, "100 eV": 9.51, "200 eV": 7.9, "500 eV": 4.98, "1000 eV": 3.16}, "its_peak": {"eV": 77, "Å²": 9.68}, "BEB_rate_coefficient_for_Maxwellian_electrons_m³_per_s": {"kT = 2 eV": 2.5e-16, "kT = 3 eV": 2e-15, "kT = 5 eV": 1.3e-14, "kT = 10 eV": 6.7e-14}, "agreement": "Its first level, at 9.53 eV, is 1% above ωB97M-V's vertical ionisation energy. Its peak is 8% above that on Hartree–Fock's levels, and its rate at kT = 3 eV is 3% above theirs."}, "in_ωB97M-V": {"dipole_moment_D": 0.56, "mean_polarisability_Å³": 7.9}, "atoms_in_ωB97X-D3(BJ)_Å": "Zn 0.000 0.000 0.000; H -0.450 -0.560 -1.367; C 0.530 -0.325 2.878; C 0.567 0.699 1.732; H -0.478 -0.720 3.036; H 1.181 -1.181 2.678; H 0.856 0.113 3.828; H 1.581 1.102 1.629; H -0.065 1.558 1.984", "run_times": ["ωB97X-D3(BJ) relaxations of a neutral species, with its vibrations, and its single points in four functionals and with spin–orbit coupling, and its ions at that structure, its Hartree–Fock orbitals and its dipole in small fields, in PySCF (9 atoms): 356 s on 4 vCPUs (AMD EPYC).", "ωB97X-D3(BJ) single points of a neutral and its cation, with the neutral's Hartree–Fock orbitals and G0W0 levels, in PySCF (9 atoms): 37 s on 4 vCPUs (Intel Xeon)."]}